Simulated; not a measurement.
{"formula": "Tl3PaU3S8", "space_group": "R-3m", "property": "magnetic ground state among collinear orders", "method": {"name": "r²SCAN+rVV10", "program": "dft", "known_error": "On compounds of Ce, Yb and the actinides in our tests, it told rightly whether a magnet has a net moment or is an antiferromagnet in 29 of 41, and gave moments to 30 of 43 that have no magnetic order. Its competing phases and elements may have used any of our builds. Put on one zero, their energies agreed within 0.13 meV per atom in nine of ten, but about one magnetic run in fifty ended in another state."}, "notes": ["The moments are spins alone, and a site's is that within a sphere whose radius is about 0.4 of its atom's shortest bond.", "A label such as S2 counts that element's sites, in the structure's order.", "The values with spin–orbit coupling rest on a further run, with no atom moved and the spins started along c. All the others leave it out. A small change in an actinide's spin doesn't show that the coupling matters little.", "Few compounds of Pa have been made, so a missing competing phase is likelier than usual.", "A partly filled 5f shell has several states in r²SCAN, and a calculation can end in one that is up to 0.1 eV per atom above the lowest, with another gap and another ranking of the magnetic orders.", "The moments on protactinium and uranium are the spins alone, without the orbital moment, which opposes the spin and is usually as large or larger. The real moments on protactinium and uranium, and their order, may be quite different, or they may vanish.", "r²SCAN puts the filled 5f levels of protactinium and uranium too high and the empty ones too low, so the real gap may be much wider than r²SCAN's.", "With spin–orbit coupling a gap in r²SCAN+rVV10 is usually too narrow, so it needn't be nearer the real one than the gap without."], "caution": "Some of these results are doubtful; see the notes after them.", "values": {"magnetic_order": "ferromagnetic", "kind_of_order_is_decided_in_this_method": false, "net_moment_μB_per_formula_unit": 10.0, "magnetisation_T": 0.27, "site_moments_μB": {"Pa": 0.97, "U": 2.51, "S2": -0.03}, "with_spin_orbit": {"sizes_of_spin_moments_μB": {"Pa": 0.87, "U": 2.36}, "net_spin_moment_μB_per_formula_unit": 9.56}, "without_it_on_the_same_k_points": {"sizes_of_spin_moments_μB": {"Pa": 0.97, "U": 2.51}, "net_spin_moment_μB_per_formula_unit": 10.0}, "list_of_orders_from_another_structure_or_filling": [{"order": "spins opposed in none of the Pa–U pairs at 4.04 Å and all at 7.89 Å", "energy_meV_per_magnetic_atom": -1.1}, {"order": "parallel spins", "energy_meV_per_magnetic_atom": 0}, {"order": "spins opposed in 1/3 of the Pa–U pairs at 4.04 Å and 2/3 at 7.89 Å", "energy_meV_per_magnetic_atom": 10.5}, {"order": "spins opposed in 1/3 of the Pa–U pairs at 4.04 Å and 1/3 at 7.89 Å", "energy_meV_per_magnetic_atom": 11.0}]}, "structure": {"cell": {"a": 8.154, "c": 22.384}, "sites": [["Tl", "9d", 0.5, 0, 0.5], ["Pa", "3a", 0, 0, 0], ["U", "9e", 0.5, 0, 0], ["S", "6c", 0, 0, 0.2656], ["S", "18h", 0.1634, 0.8366, 0.0665]], "relaxed_in": "r²SCAN+rVV10", "starting_structure": "a calculated one from the Alexandria database"}, "ground_state": {"method": "r²SCAN+rVV10", "program": "dft", "energy_above_hull_meV_per_atom": 66}, "notes_on_the_results": {"notes": ["By their coarse meshes of k-points, the list's energies can be several meV off.", "The runs in the list of orders had another structure, spin state or filling of the orbitals than the ground state, so their energies don't measure the coupling of its spins.", "The magnetic order is undecided, since an order that lay near or below parallel spins in rougher runs has no final run on this structure. The values are for the lowest that has one.", "This is the lowest state found from nine collinear starts. The list's distances and energies, per Pa or U atom, are from rougher runs with fewer k-points, on the structure to which parallel spins first relaxed. With the two compared states relaxed and with the full k-points, the best other state (spins opposed in 1/3 of the pairs at 4.04 Å and 1/3 at 7.89 Å) lies 31 meV per Pa or U atom higher. The list leaves out further states, from +30 up.", "Parallel spins gain 40 meV per Pa or U atom in another structure, to which an opposed order led. Much of that gain may come from another filling of the f orbitals, and not from the atoms' moves.", "Another order, which lay 1.1 meV per Pa or U atom below parallel spins in the rougher runs, has no final run on this state's structure. So their lead may be smaller."]}}